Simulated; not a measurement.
{"formula": "NaCuSe", "space_group": "P4/nmm", "property": "dielectric response", "method": {"name": "r²SCAN perturbation theory, at 0 K", "program": "dft", "known_error": "In our tests against measurements, in r²SCAN, electronic permittivities over 5, in transition metals' compounds, were typically 16% too high (12 crystals), and static ones under 20 in those compounds were 13% off (10, mostly measured at room temperature)."}, "notes": ["In our tests on crystals that have gaps under 1.5 eV and no Pb or Bi, the electronic permittivity was up to 40% off.", "Our six compounds of Cu had electronic permittivities 15 to 38% too high.", "The indices and the reflectance, at normal incidence, hold well below the gap and above the vibrations, and the polarisability is by Clausius and Mossotti's relation. A single permittivity is a mean over directions, and the single index and the reflectance follow from the mean electronic permittivity. The principal indices are listed lowest first, and the birefringence is their spread.", "Tensors have x along a and y in the plane of a and b, and a Born tensor is that of the atom at its site's listed position, with a row for each direction of the field.", "The listed frequencies are harmonic, at Γ and transverse, with each degenerate set given once. Stability away from Γ wasn't calculated.", "The remaining notes are on the crystal's structure and ground state.", "A real form can lie above another if it is made at high pressure or temperature. DFT can also misrank two forms, as r²SCAN puts rutile above anatase, and hcp Co above bcc.", "r²SCAN puts Cu's and Ag's filled d levels too high, so such a compound's gap is typically 0.6 to 1.1 eV too narrow, and can close."], "caution": "Some of these results are doubtful; see the notes after them.", "values": {"static_permittivity": 14.5, "electronic_permittivity": 7.16, "ionic_permittivity": 7.38, "refractive_index": 2.68, "principal_refractive_indices": [2.49, 2.765, 2.765], "birefringence": 0.275, "reflectance_below_the_gap": 0.208, "electronic_polarisability_Å3_per_formula_unit": 9.0, "static_permittivity_tensor": [[15.7, 0, 0], [0, 15.7, 0], [0, 0, 12.3]], "electronic_permittivity_tensor": [[7.64, 0, 0], [0, 7.64, 0], [0, 0, 6.2]], "born_charges_e": [{"site": "Na", "mean": 1.15, "tensor": [[1.07, 0, 0], [0, 1.07, 0], [0, 0, 1.3]]}, {"site": "Cu", "mean": 1.07, "tensor": [[1.23, 0, 0], [0, 1.23, 0], [0, 0, 0.74]]}, {"site": "Se", "mean": -2.22, "tensor": [[-2.31, 0, 0], [0, -2.31, 0], [0, 0, -2.04]]}], "infrared_active_frequencies_cm-1": [85, 132, 166, 171], "permittivity_that_each_adds": [3.18, 1.66, 2.17, 0.37], "other_optical_frequencies_cm-1": [39, 103, 122, 164, 179, 185], "highest_polar_longitudinal_frequency_cm-1": 204}, "structure": {"origin_choice": 2, "cell": {"a": 4.053, "c": 6.826}, "sites": [["Na", "2c", 0.25, 0.25, 0.338], ["Cu", "2a", 0.75, 0.25, 0], ["Se", "2c", 0.25, 0.25, 0.7772]], "relaxed_in": "r²SCAN", "starting_structure": "a measured one from the Crystallography Open Database"}, "ground_state": {"method": "r²SCAN", "program": "dft", "energy_above_hull_meV_per_atom": 41, "magnetic_order": "none"}, "notes_on_the_results": {"notes": ["The k-mesh may be coarse for the vibrations. It wasn't refined further, since a small error in their forces would change the static permittivity by under 4%.", "The least direct gap is only 0.57 eV in r²SCAN, whose gaps are usually too narrow, so the electronic permittivity and the figures that grow with it may be too large. In our tests r²SCAN's ε∞ was 7% above measurement in GaAs, but 29% in Cu₂O, whose band edge has d states.", "Of the 7.38 that the ions add to the mean permittivity, 3.18 comes from the vibration at 85 cm⁻¹ (kinetic energy 62% Cu and 30% Se), 2.17 from that at 166 cm⁻¹ (78% Na and 22% Se) and 1.66 from that at 132 cm⁻¹ (52% Se, 37% Cu and 11% Na). The polar vibrations' mean frequency, weighted by what each adds and taken over inverse squares, is 109 cm⁻¹.", "The lowest optical vibration's kinetic energy is 71% Cu and 28% Se, and the highest one's 66% Na and 28% Se.", "The structure's symmetry forbids piezoelectricity.", "The remaining notes are on the crystal's structure and ground state.", "Another structure of this formula, one built by analogy with a form of KCuSe, in space group P6_3/mmc, lies 16 meV per atom below the crystal."]}, "run_times": {"this_property": ["r²SCAN DFPT Γ-point phonons, permittivity and Born charges with their ground state (6 atoms, 384 k-points, further k-points of its own for the field's response): 36 s on 16 vCPUs (AMD EPYC)."]}}